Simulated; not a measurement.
{"formula": "AgMn2InSe4", "space_group": "I-42m", "property": "relaxed structure and formation energy", "method": {"name": "r²SCAN+rVV10", "program": "dft", "known_error": "On compounds with a large volume per atom in our tests, it missed measured formation enthalpies by 0.06 eV per atom and volumes by 1.7% on average. Its competing phases and elements may have used one too. Put on one zero, their energies agreed within 0.13 meV per atom in nine of ten, but about one magnetic run in fifty ended in another state."}, "notes": ["A learned potential took the relaxation's first steps, and DFT finished it. No distortion of lower symmetry was looked for, except any that an order of spins or orbitals brings, so the crystal may be unstable against one.", "The hull is built from a list of measured and predicted phases of these elements, in the same method. Most of those were relaxed by a learned potential and then loosely by DFT, which in a few left the potential's cell as it was.", "In our tests the cohesive energies of 22 transition metals missed by 0.4 eV per atom on average, and a compound carries its elements' errors in proportion.", "Our list of phases has no other structure of this formula, so none was compared.", "Without a U, the gap in r²SCAN+rVV10 of a compound with moments on an open d shell can be several times too narrow.", "r²SCAN+rVV10 can choose the wrong magnetic order, or give one to a crystal that really has none."], "values": {"formation_energy_eV_per_atom": -0.701, "energy_above_hull_meV_per_atom": 13, "cohesive_energy_eV_per_atom": 3.64, "band_gap_eV": 1.51, "gap_is_direct": true, "least_direct_gap_eV": 1.51, "density_g_per_cm3": 5.18, "volume_Å3_per_atom": 25.98, "magnetic_order": "antiferromagnetic", "kind_of_order_is_decided_in_this_method": true, "net_moment_μB_per_formula_unit": 0.0, "dimensions_of_bonding": 3, "is_polar": false, "nearest_neighbours_Å": {"Mn–Se": 2.52, "In–Se": 2.59, "Ag–Se": 2.63}, "neighbours": {"Ag": "4 Se at 2.63 Å [AgSe₄ tetrahedron]", "Mn": "4 Se at 2.52 Å [MnSe₄ tetrahedron, angles 107 to 114°]", "In": "4 Se at 2.59 Å [InSe₄ tetrahedron]", "Se": "2 Mn at 2.52 Å, 1 In at 2.59 Å and 1 Ag at 2.63 Å"}, "lowest_mixture_of_other_formulas": [{"formula": "MnSe", "space_group": "P6_3/mmc", "share_of_atoms": 0.5, "formation_energy_eV_per_atom": -0.93, "structure_is_from": "the Materials Project"}, {"formula": "AgInSe2", "space_group": "I-42d", "share_of_atoms": 0.5, "formation_energy_eV_per_atom": -0.499, "structure_is_from": "the Materials Project"}], "energy_above_that_mixture_meV_per_atom": 13}, "structure": {"cell": {"a": 5.967, "c": 11.672}, "sites": [["Ag", "2a", 0, 0, 0], ["Mn", "4d", 0, 0.5, 0.25], ["In", "2b", 0, 0, 0.5], ["Se", "8i", 0.2469, 0.2469, 0.368]], "relaxed_in": "r²SCAN+rVV10", "before_relaxation": {"source": "a guess, made by putting other elements into another crystal's structure, and relaxing or resizing it with learned potentials", "space_group": "I-42m", "cell": {"a": 6.006, "c": 11.836}, "sites": [["Ag", "2a", 0, 0, 0], ["Mn", "4d", 0, 0.5, 0.25], ["In", "2b", 0, 0, 0.5], ["Se", "8i", 0.2468, 0.2468, 0.3693]]}}, "notes_on_the_results": {"notes": ["Through its 4 Se, Ag shares corners with 8 Mn and 4 In. Through its 4 Se, Mn shares corners with 4 Ag, 4 Mn (Mn–Se–Mn 114°) and 4 In. Through its 4 Se, In shares corners with 4 Ag and 8 Mn.", "The formation energy is relative to fcc Ag, antiferromagnetic δ-Mn (lower in r²SCAN+rVV10 than its usual form), fcc In and trigonal Se.", "The relaxed crystal is itself among the listed phases, one built by analogy with a form of CuMn₂InSe₄.", "The band gap is direct, at Γ."]}, "run_times": {"relaxation_and_ground_state": ["The learned potential PET-OMat, first guess at the structure, which DFT may not use (8 atoms): 10 s on 4 vCPUs (AMD EPYC).", "r²SCAN+rVV10 single point, 7 runs (8 atoms, spin-polarised): from 21 s (5×5×5 k-mesh, light settings) to 31 s (6×6×6 k-mesh) on 4 vCPUs (AMD EPYC), summing to 3.0 min.", "r²SCAN+rVV10 single point, 5 runs (16 atoms, 64 k-points, spin-polarised, light settings): 12 to 18 s each on 16 vCPUs (AMD EPYC), summing to 80 s.", "r²SCAN+rVV10 relaxation, 2 runs (8 atoms, spin-polarised): 16 s (75 k-points, 5 steps) and 25 s (5×5×5 k-mesh, 4 steps) on 16 vCPUs (AMD EPYC).", "r²SCAN+rVV10 single point with band energies, 2 runs (8 atoms, 200 k-points, spin-polarised): 10 s (bands at 3 k-points) and 20 s (bands at 62 k-points) on 16 vCPUs (AMD EPYC).", "Together these used 53 vCPU-minutes."]}}